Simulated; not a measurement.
{"formula": "BaLa2F8", "space_group": "P4/mmm", "property": "refractive index and optical absorption", "method": {"name": "r²SCAN by independent particles, moved to HSE06's gap, without excitons, local fields, phonons or spin–orbit coupling", "program": "dft", "known_error": "In our tests on 54 crystals with direct gaps over 1.2 eV, it missed the refractive index measured below the gap by 3% on average, while Abbe numbers were about a quarter too high, and absorption near the edge was often only half the measured."}, "notes": ["r²SCAN misplaces the f levels of La, so the transitions from or to them are unreliable.", "The onsets rest on HSE06's gap, which is too narrow in such halides, and leave out excitons, which lower a real edge and so take back part of that error. In our tests on five, that gap lay from 1.5 eV under the measured edge of absorption to 0.3 above it.", "The remaining notes are on the crystal's structure and ground state.", "The gap of a halide in r²SCAN is typically 25 to 35% too narrow, by our tests."], "caution": "The crystal's structure or ground state is in some doubt; see the notes after the results.", "values": {"refractive_index_at_long_wavelengths": 1.48, "electronic_permittivity": 2.19, "refractive_index_at_589_nm": 1.49, "birefringence_at_long_wavelengths": 0.003, "birefringence_at_589_nm": 0.003, "abbe_number": 89, "onset_of_direct_absorption_at_1_per_μm_eV": 9.23, "onset_above_band_gap_eV": 0.42, "onset_of_direct_absorption_at_10_per_μm_eV": 9.34, "direct_absorption_at_589_nm_per_μm": 0, "efficiency_of_an_ideal_solar_cell_0.5_μm_thick_by_direct_absorption_percent": 0.0}, "structure": {"cell": {"a": 5.757, "c": 6.302}, "sites": [["Ba", "1a", 0, 0, 0], ["La", "2e", 0, 0.5, 0.5], ["F", "8r", 0.2419, 0.2419, 0.288]], "relaxed_in": "r²SCAN", "starting_structure": "a calculated one from the Alexandria database"}, "ground_state": {"method": "r²SCAN", "program": "dft", "energy_above_hull_meV_per_atom": 102, "magnetic_order": "none"}, "notes_on_the_results": {"notes": ["Every transition is moved up by 1.74 eV, which makes the least direct gap 8.81 eV, as in HSE06. That is also its band gap.", "The transition across r²SCAN's least direct gap, at Z, is forbidden or nearly so: its Kane energy 2|p|²/m is under 0.01 eV. The first transition at that point whose mean Kane energy is 1 eV or more lies 2.54 eV higher.", "Direct absorption that is under 1 per μm, but can still matter in a thick piece, begins at the least direct gap of 8.81 eV.", "The polarisations' onsets lie close together: their spread, from where one reaches 1 per μm to where all do, is 0.04 eV.", "Up to 16 eV, the mean ε₂, smoothed by 0.1 eV, has peaks of 1.1 at 9.6 eV and 4.1 at 12.7 eV.", "The remaining notes are on the crystal's structure and ground state.", "Another structure of this formula, one built by analogy with a form of BaY₂F₈, in space group C2/m, lies 64 meV per atom below the crystal."]}, "run_times": {"this_property": ["HSE06 single point with band energies (11 atoms, 32 k-points, bands at 1 k-point): 10 s on 16 vCPUs (AMD EPYC).", "r²SCAN single point with independent-particle optics (11 atoms, 5×5×5 k-mesh, 121 bands, k·p interpolation between the k-points): 42 s on 4 vCPUs (AMD EPYC).", "r²SCAN single point with independent-particle optics (11 atoms, 5×5×5 k-mesh, 1 k-point for the optics, 59 empty bands): 12 s on 4 vCPUs (AMD EPYC).", "Together these used 6.3 vCPU-minutes."]}}